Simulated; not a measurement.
{"formula": "Sr3Pd2Ga", "space_group": "Pnma", "property": "Bader charges", "method": {"name": "r²SCAN, with Bader's analysis of the density", "program": "our DFT code", "known_error": "In our tests on over 100 crystals, our DFT code's and VASP's mean charges of an element differed by 0.01 e in the median, and by about 0.3 e at most, in perchlorates, where our DFT code's match a calculation with all the electrons."}, "notes": ["Sites are numbered by element in the order of the structure's list, and are given only where an element's atoms differ by 0.05 e or more.", "A Bader charge is not an oxidation state: in a salt it's usually smaller, and in an alloy it also counts how the atoms share the space.", "Our own script averages the atoms' charges, and gives any maximum of the density on a bond between two like atoms of a non-metal or metalloid to those atoms.", "Electrons between the atoms, as in an electride, count as an atom's unless the density has a maximum there."], "values": {"mean_charges_e": {"Sr": 1.27, "Pd": -1.67, "Ga": -0.46}, "charges_of_unlike_sites_e": {"Pd1": -1.8, "Pd2": -1.54}, "mean_basin_volumes_Å3": {"Sr": 23.2, "Pd": 40.4, "Ga": 26.4}}, "structure": {"cell": {"a": 12.344, "b": 4.396, "c": 13.027}, "sites": [["Sr", "4c", 0.0657, 0.25, 0.1161], ["Sr", "4c", 0.1926, 0.25, 0.8038], ["Sr", "4c", 0.3771, 0.25, 0.0517], ["Pd", "4c", 0.2973, 0.25, 0.4723], ["Pd", "4c", 0.4599, 0.25, 0.8167], ["Ga", "4c", 0.1263, 0.25, 0.3587]], "relaxed_in": "r²SCAN", "starting_structure": "a calculated one from the Alexandria database"}, "ground_state": {"method": "r²SCAN", "program": "our DFT code", "energy_above_hull_meV_per_atom": 32, "magnetic_order": "none"}, "run_times": {"this_property": ["Our DFT code, r²SCAN single point with Bader charges (24 atoms, 126 k-points): 60 s on 16 vCPUs (Intel Xeon)."]}}